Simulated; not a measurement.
{"formula": "Ti12SnSb3", "space_group": "Pmmm", "property": "Bader charges", "method": {"name": "r²SCAN, with Bader's analysis of the density", "program": "our DFT code", "known_error": "In our tests on over 100 crystals, our DFT code's and VASP's mean charges of an element differed by 0.01 e in the median, and by about 0.3 e at most, in perchlorates, where our DFT code's match a calculation with all the electrons."}, "notes": ["Sites are numbered by element in the order of the structure's list, and are given only where an element's atoms differ by 0.05 e or more.", "A Bader charge is not an oxidation state: in a salt it's usually smaller, and in an alloy it also counts how the atoms share the space.", "Our own script averages the atoms' charges, and gives any maximum of the density on a bond between two like atoms of a non-metal or metalloid to those atoms.", "Electrons between the atoms, as in an electride, count as an atom's unless the density has a maximum there.", "The values leave out spin–orbit coupling.", "The remaining notes are on the crystal's structure and ground state.", "r²SCAN can give a metal moments that are too large, or that the real one lacks, and can choose the wrong order."], "values": {"mean_charges_e": {"Ti": 0.6, "Sn": -1.79, "Sb": -1.8}, "charges_of_unlike_sites_e": {"Ti1": 0.6, "Ti2": 0.6, "Ti3": 0.63, "Ti4": 0.57, "Ti5": 0.6}, "mean_basin_volumes_Å3": {"Ti": 14.3, "Sn": 28.5, "Sb": 29.0}}, "structure": {"cell": {"a": 5.235, "b": 5.243, "c": 10.47}, "sites": [["Ti", "2m", 0, 0.2518, 0], ["Ti", "2n", 0, 0.2496, 0.5], ["Ti", "2s", 0.5, 0, 0.1252], ["Ti", "2s", 0.5, 0, 0.3753], ["Ti", "4x", 0.2513, 0.5, 0.2509], ["Sn", "1f", 0.5, 0.5, 0], ["Sb", "1h", 0.5, 0.5, 0.5], ["Sb", "2q", 0, 0, 0.2501]], "relaxed_in": "r²SCAN", "starting_structure": "a calculated one from the Alexandria database"}, "ground_state": {"method": "r²SCAN", "program": "our DFT code", "energy_above_hull_meV_per_atom": 3, "magnetic_order": "ferromagnetic"}, "run_times": {"this_property": ["Our DFT code, r²SCAN single point with Bader charges (16 atoms, 320 k-points, spin-polarised): 1.7 min on 16 vCPUs (Intel Xeon)."]}}